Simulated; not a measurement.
{"step": "Ru(PhEt)* → Ru(cyclo[C(CHCH3)CHCHCHCHCH])* + H*", "abbreviations": {"PhEt": "ethylbenzene, C8H10"}, "face": "Ru(10-11)", "about": "Part of a network of reactions for the thermal atomic layer deposition of Ru on itself. The slab was cut from the crystal at rev-vdW-DF2's lattice (a = 2.711, c = 4.276 Å), and is 6.5 Å thick, with its lowest 50% of atoms held. In rev-vdW-DF2 its surface energy is 10% above that of the lowest face that was tried, (0001). In rev-vdW-DF2's tests of this slab with Cl, CO and an adatom, a finer k-mesh than the energies' moved an energy of adsorption by up to 0.02 eV (1.0%), a wider cell (where the site was the same) by 0.008 eV (0.4%), and more held layers by 0.09 eV (4.8%), where the percentages are of those energies' mean size.", "method": "Plane-wave PAW DFT in our DFT code. rev-vdW-DF2 made the structures and vibrations, from starts that learned potentials proposed, and r²SCAN+rVV10, optB88-vdW and RPBE are single points on those structures. optB88-vdW is close kin to rev-vdW-DF2, so their agreement shows little, and RPBE has no dispersion, so it binds large fragments too weakly. A star marks what is adsorbed. Each fragment is alone in its cell on a clean face, where a film that grows is crowded and rough. Energies are electronic, with no zero-point energy unless they say so. The slab is Ru56, with its lowest 28 atoms held, in a cell of 0.93 nm² by 25 Å, with a dipole correction. Its k-mesh is 2×2 shifted for structures and 3×3 for energies, which are extrapolated from a Gaussian smearing of 0.2 eV. Each energy had a search for lower electronic states. rev-vdW-DF2's also tested for a magnet, and the other methods have spin only where it found one. Wavenumbers are with the slab held still, so by the reduced mass the stretch of a bond to one of its atoms is too low, by up to about half where that atom is much the lighter. Reactants and products are each at their lowest found, and apart, from runs that aren't among those timed here. Atoms count as bonded within 1.22 times the sum of their covalent radii plus 0.1 Å, and hollows of different stacking aren't told apart.", "search": "The learned potential PET-MAD began 18 scans and 40 guesses with the bonds half made, and refined the lowest, which it also tried at 24 other places. Another learned potential climbed from 32 copies of the lowest tops. DFT tried 2 of the lowest paths, and a lower one may exist. Moves between sites and conformers are taken to be faster than the step. One calculator jumped between all these structures, which is the likely cause of any warning on its trajectory's energy.", "known_errors": ["Against 15 barriers of small molecules on Ru, Rh, Ir and NiAl, derived from measurements (three are those of functionals that match molecular beams, one of them RPBE), the mean absolute error was 0.41 eV (46% of the mean size) in rev-vdW-DF2, 0.50 (55%) in r²SCAN+rVV10, 0.35 (39%) in optB88-vdW and 0.16 (18%) in RPBE. On average rev-vdW-DF2 put the 7 from the gas 0.56 eV (77%) too low, the 5 splittings on the surface 0.29 eV (31%) too low and the 3 recombinations 0.28 eV (22%) too high. In rev-vdW-DF2, 29 differences between them of over 0.2 eV (0.87 on average) were 58% off, and 86% had the right sign. So rev-vdW-DF2 missed our pass mark (0.2 eV and 25%, with differences under 50% off and 85% right in sign). RPBE met it. Trends between faces are barely tested. No measured case had a halogen, a precursor or a large ligand, or was on Mo or a silicide.", "In all 26 whole reactions that were checked against tabulated enthalpies (of metal halides, carbonyls and RuO₄), all four methods put the way from the gaseous precursor to the film too far uphill, by a mean 1.6 to 1.9 eV a molecule (47% to 57% of the mean size). Their spread doesn't show this error, and how it's shared among the steps is unknown.", "A random 162 steps were searched again on PET-MAD alone, about three times as hard and from another seed. In rev-vdW-DF2 its top was over 0.1 eV lower (about 14% of a typical barrier) in 24, and that much higher in 11. Only 10 of the lower ones were converged saddles that lead to the products, and those were at most 0.5 eV lower.", "As a test of the program alone, VASP made r²SCAN+rVV10 single points on the same structures for 1099 steps of smaller fragments without spin. Its barriers differed from our DFT code's by a mean 0.004 eV (0.6% of their mean size), and by at most 0.03."], "outcome": "The top is a saddle that was converged on DFT's forces, with a negative curvature along its mode. DFT relaxations from its two sides gave the structures before and after it. Those could stop at 0.05 eV/Å, so either may be a shelf and no true minimum.", "top_above_the_reactants_eV": {"rev-vdW-DF2": 0.55, "r²SCAN+rVV10": 0.56, "optB88-vdW": 0.64, "RPBE": 0.82, "range": "0.27 eV, 42% of their mean size (0.09 eV without RPBE)"}, "reaction_energy_eV": {"rev-vdW-DF2": -0.84, "r²SCAN+rVV10": -1.0, "optB88-vdW": -0.62, "RPBE": -0.03, "range": "0.97 eV, 156% of their mean size (0.38 eV without RPBE)", "signs": "too near zero to tell"}, "rates": {"about": "By transition-state theory, at kT/h over the highest in free energy of the top and the two sides, with no tunnelling, diffusion or count of equivalent paths. Where two fragments meet, a constant is per site, and is to be multiplied by both coverages. The adsorbate's atoms vibrate harmonically on a rigid slab, with imaginary modes and those under 50 cm⁻¹ raised to that, which understates the entropy of what is loosely bound.", "°C": [200, 300, 400], "forward": {"rev-vdW-DF2_zero_point_change_to_the_top_eV": -0.18, "rev-vdW-DF2_prefactor_over_the_top_at_300_°C_per_s": "2.4e+12", "log10_rate_constant_per_s": {"rev-vdW-DF2": [8.3, 9.1, 9.7], "r²SCAN+rVV10": [8.3, 9.0, 9.6], "optB88-vdW": [7.3, 8.3, 9.0], "RPBE": [5.5, 6.8, 7.7], "range": [2.8, 2.3, 2.0], "range_without_RPBE": [1.0, 0.8, 0.7]}}, "backward": {"rev-vdW-DF2_zero_point_change_to_the_top_eV": 0.04, "rev-vdW-DF2_prefactor_over_the_top_at_300_°C_per_s": "3.1e+13", "log10_rate_constant_per_s": {"rev-vdW-DF2": [-1.8, 0.9, 2.8], "r²SCAN+rVV10": [-3.6, -0.6, 1.5], "optB88-vdW": [-0.4, 2.0, 3.8], "RPBE": [3.9, 5.7, 6.9], "range": [7.5, 6.3, 5.4], "range_without_RPBE": [3.2, 2.6, 2.3]}}}, "in_rev-vdW-DF2": {"apart": {"Ru(PhEt)*": "Ru to 4 Ru", "Ru(cyclo[C(CHCH3)CHCHCHCHCH])*": "Ru to 5 Ru; C to 1 Ru (×5); C to 2 Ru", "H*": "H to 3 Ru"}, "along_the_path": {"before": {"eV_against_the_top_on_the_structures_mesh": -0.54, "parting_C6–H7_Å": 1.12, "bonded": "Ru to 4 Ru"}, "top": {"eV_against_the_top_on_the_structures_mesh": 0.0, "parting_C6–H7_Å": 1.55, "bonded": "Ru to 4 Ru; C to 1 Ru; H to 1 Ru"}, "after": {"eV_against_the_top_on_the_structures_mesh": -0.6, "parting_C6–H7_Å": 3.16, "bonded": "Ru to 4 Ru; C to 1 Ru; H to 2 Ru"}}, "at_the_top": {"bonds_to_the_slab_Å": {"Ru1–Ru(s)": [2.56, 2.56, 2.6, 2.6], "C6–Ru(s)": [2.37], "H7–Ru(s)": [1.71]}, "own_bonds_Å": {"C2–C6": 1.53, "Ru1–C9": 2.3, "C6–C9": 1.49, "Ru1–C10": 2.29, "C9–C10": 1.43, "Ru1–C12": 2.27, "C10–C12": 1.42, "Ru1–C14": 2.25, "C12–C14": 1.42, "Ru1–C16": 2.27, "C14–C16": 1.42, "Ru1–C18": 2.29, "C9–C18": 1.43, "C16–C18": 1.42}, "bader_charge_e": -0.0, "bader_charges_e": {"Ru1": 0.24, "C2": 0.03, "C6": -0.11, "C9": -0.05, "C10": -0.08, "C12": -0.07, "C14": -0.08, "C16": -0.07, "C18": -0.08}, "work_function_eV": {"clean": 5.2, "with_it": 3.92}, "d_band_centre_of_the_bonded_atoms_when_clean_eV": -1.38, "largest_move_of_a_slab_atom_Å": 0.13, "wavenumbers_cm-1": "911i 57 63 79 110 138 153 180 206 228 240 289 292 348 390 446 468 532 582 592 643 744 779 833 858 876 901 922 956 974 986 1012 1037 1075 1129 1137 1173 1254 1307 1354 1355 1394 1427 1432 1434 1460 1489 1678 2910 2938 2978 2995 3074 3083 3098 3102 3115", "structure_Å": "Ru1 0.00 0.00 1.61; C2 4.25 -0.96 3.32; H3 5.27 -0.92 2.91; H4 4.27 -0.59 4.36; H5 3.95 -2.02 3.34; C6 3.32 -0.10 2.47; H7 3.38 -1.17 1.34; H8 3.72 0.92 2.40; C9 1.90 -0.06 2.91; C10 1.23 1.19 3.12; H11 1.78 2.12 2.93; C12 -0.13 1.25 3.51; H13 -0.62 2.22 3.61; C14 -0.87 0.05 3.69; H15 -1.93 0.09 3.94; C16 -0.22 -1.21 3.52; H17 -0.78 -2.13 3.63; C18 1.15 -1.26 3.14; H19 1.61 -2.23 2.96; Ru(s) 1.20 1.35 -0.26; Ru(s) 1.18 -1.35 -0.27; Ru(s) -1.46 1.42 0.05; Ru(s) -1.46 -1.42 0.05; Ru(s) 3.48 0.02 0.11"}}, "doubts": ["Some of these results are doubtful; see the notes after them."], "notes_on_the_results": {"doubts": ["Ru(cyclo[C(CHCH3)CHCHCHCHCH])* has a ring that lies on the slab, and holds its Ru by only one carbon, so it's well on the way to splitting."]}, "run_times": ["a search for a fragment's poses with the learned potential PET-MAD (75 atoms): 941 s on 16 vCPUs (Intel Xeon).", "a search for a step's saddles with the learned potential PET-MAD (75 atoms): 430 s on 16 vCPUs (Intel Xeon).", "rev-vdW-DF2 search for a saddle and its ends in our DFT code, with the learned potential PET-MAD choosing the steps (75 atoms): 656 s on 16 vCPUs (AMD EPYC).", "rev-vdW-DF2 relaxation of a slab in our DFT code (56 atoms): 27 s on 16 vCPUs (AMD EPYC).", "rev-vdW-DF2 single point on a slab in our DFT code, with a search for lower electronic states, 3 runs (56 to 75 atoms): 19 to 386 s each on 16 vCPUs (AMD EPYC).", "r²SCAN+rVV10 single point on a slab in our DFT code, with a search for lower electronic states, 2 runs (56 to 75 atoms): 107 to 288 s each on 16 vCPUs (AMD EPYC, Intel Xeon).", "optB88-vdW single point on a slab in our DFT code, with a search for lower electronic states, 2 runs (56 to 75 atoms): 60 to 68 s each on 16 vCPUs (Intel Xeon).", "RPBE single point on a slab in our DFT code, with a search for lower electronic states, 2 runs (56 to 75 atoms): 29 to 89 s each on 16 vCPUs (AMD EPYC, Intel Xeon).", "searches for saddles and their ends with a learned potential, and not DFT (75 atoms): 20 s on one shared H100.", "rev-vdW-DF2 force constants of an adsorbate by finite differences in our DFT code, 4 runs (75 atoms): 339 to 1,117 s each on 16 vCPUs (AMD EPYC, Intel Xeon)."]}